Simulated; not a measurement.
{"film": "amorphous In–Ga–Zn oxide (In:Ga:Zn = 2:1:2)", "defect": "an oxygen vacancy", "method": "Plane-wave PAW DFT in VASP 6.6.1, with the potentials In_d, Ga_d_GW, Zn, O and H, at 450 eV, in a periodic amorphous cell of about 72 metal atoms, made self-consistent at the one k-point (¼, ¼, ¼). Each run begins with a rough one in PBEsol, which in a charged cell gives a BRMIX warning, as it starts from neutral atoms. Every run is a single point at a structure that r²SCAN relaxed in our DFT code, in a cell that a learned potential had quenched. A defect's structure is a minimum from a search about one site. It needn't be the lowest there, nor its charge the stable one. The cell has one defect for about 100 O, and a uniform background cancels any charge. Its O are matched to the perfect film's by the least movement, which also names any vacant site, and a distance from the defect is from the nearest of that site and its H. r²SCAN and LAK are meta-GGAs, and HSE06 is a screened hybrid. A quadrupole coupling, as NMR sees it, is C_Q = eQV_zz/h, where V_zz is the largest principal value in size of the electric field gradient at the nucleus, with the atoms at rest and no spin. η is that tensor's asymmetry, from 0 to 1, and near 1 the sign of C_Q means little. Q is 2.85783 for ²H, −25.58 for ¹⁷O, 772 for ¹¹⁵In, 107 for ⁷¹Ga and 122 for ⁶⁷Zn, in mb (Pyykkö, Mol. Phys. 116, 1328, 2018), the last good to 8%. The cores are frozen, so their polarisation is left out. The atoms described are any H, any hydroxyl's O, the nearest metal to any H on metal and, where electrons are trapped, the nearby metal or pair of metals whose spheres gain most s electrons in r²SCAN. Beside an H, those must also match the metals that hold the electrons in our DFT code. If that leaves no O or no metal, the most changed one is added, which is that within 4 Å whose 1s level the defect moves most, up or down. In, Ga and Zn count as bonded to O within 2.65, 2.35 and 2.5 Å, and to H within 2.45, 2.2 and 2.25, and H to O within 1.3.", "film's_making": "The film is modelled by 7 cubic, periodic and stoichiometric cells of 161 atoms, with no surface and no hydrogen of their own. A learned potential cooled each from a melt, at 10 K/ps from 1,900 to 700 K, at no pressure. 1 more of this film's cells was dropped for beginning to crystallise. r²SCAN relaxed the cells to zero pressure, though a cube keeps a shear stress of about 1 GPa, and aged them: it put a vacancy (neutral, and +2) or a proton at each O, or a hydride beside each metal atom, relaxed, undid that and relaxed again, and kept any form that was over 0.04 eV lower with no O–O or metal–metal bond. A wider search can still find lower ones. A sputtered or ALD film isn't made so, and its structure may differ.", "known_errors": "Against PySCF's r²SCAN with all electrons in 11 small molecules, the gradients at In, Ga and Zn were on average 10 to 12% too small with the usual potentials, and 2 to 4% with semicore ones, which free the next s and p shells. With either they were about 4% too small at O, and 3% too large at H. In four cells of amorphous InGaZnO₄, semicore potentials raised In's by 10%, Ga's by 9% and Zn's by 4%. No value here is corrected for that. In five defects' cells with the usual potentials, a cutoff of 600 eV or four k-points moved an element's in r²SCAN by under 1% on average. No larger cell was tried, and no second code has repeated a film.", "lab_check": "Against seven measured couplings of Zn, Ga and O in crystalline oxides and hydroxides, r²SCAN's median miss was 20%, which misses our bar of 15%, LAK's 20% and HSE06's 18%. r²SCAN's were 20 to 26% too small at three Ga, 43% at the one Zn, and up to 17% too large at three O. With semicore potentials, which we tried afterwards, its median miss was 18%. We found none at In or H, or in a film.", "series": "Quadrupole couplings: oxygen vacancies in amorphous In–Ga–Zn oxide (In:Ga:Zn = 2:1:2)", "cell": {"name": "cell 1, site 73", "atoms_with_no_defect": "In28 Ga14 Zn28 O91", "side_Å": 12.74, "film's_density_g/cm³": 6.03}, "charge": "0", "metals_about_the_vacant_site_in_the_perfect_film": "InGaZn", "atoms_within_4_Å_of_the_defect_or_described_below,_by_their_numbers_in_this_cell,_xyz_in_Å": "the vacant site: 0.00 0.00 0.00; Zn 63: 0.35 0.12 1.63; In 2: 1.44 0.51 -0.88; Ga 30: -1.43 1.78 -0.74; O 142: -2.53 0.39 -0.20; O 120: 0.29 2.36 -1.07; Zn 45: 1.64 -2.36 0.14; O 114: -0.82 -0.82 -2.64; O 83: -1.59 0.16 2.44; O 117: 0.84 1.97 2.24; O 104: 2.69 -1.23 -0.95; In 9: -2.69 -1.26 1.29; O 118: -1.92 -2.61 -0.05; In 5: -0.77 -2.75 -1.83; O 102: -1.65 3.01 0.68; O 77: 1.56 0.89 -3.03; O 100: 1.51 -0.37 3.17; Ga 37: 0.07 3.39 1.41; O 78: -2.05 1.77 -2.50; Zn 62: -2.59 1.81 2.01; O 122: 3.35 1.58 -0.89; O 81: 0.66 -3.80 -0.63; Ga 33: -2.62 -0.25 -2.90", "about_this_form": ["In r²SCAN this form's highest filled level lies 0.3 to 0.7 eV under the conduction edge. ", "Ga 30 gains under 0.2 e of Bader charge in our DFT code's r²SCAN, or a tenth of the two trapped electrons, so it isn't counted as sharing them."], "nuclei": [{"nucleus": "¹⁷O of atom 142", "is": "the most changed O within 4 Å", "neighbours_(and_how_many_O_each_metal_has)": "Ga at 1.85 Å (4 O), Ga at 1.93 Å (5 O), In at 2.23 Å (5 O)", "from_the_defect_Å": 2.57, "in_the_perfect_film": "Ga at 1.86 Å (5 O), Ga at 1.91 Å (5 O), In at 2.15 Å (5 O)", "moved_from_there_Å": 0.19, "in_the_perfect_film_in_r²SCAN": {"C_Q_MHz": 3.91, "η": 0.2}, "C_Q_MHz": {"r²SCAN": 4.79, "LAK": 4.62, "HSE06": 4.9}, "η": {"r²SCAN": 0.51, "LAK": 0.51, "HSE06": 0.51}}, {"nucleus": "¹¹⁵In of atom 2", "is": "a metal with a share of the trapped electrons", "neighbours": "O at 2.15, 2.19, 2.19 and 2.19 Å; nearest metal Zn at 2.76 Å", "from_the_defect_Å": 1.76, "in_the_perfect_film": "O at 2.08, 2.09, 2.10, 2.11 and 2.15 Å; nearest metal Ga at 2.95 Å", "moved_from_there_Å": 0.33, "s_electrons_gained_in_r²SCAN": 0.07, "in_the_perfect_film_in_r²SCAN": {"C_Q_MHz": 277, "η": 0.05}, "C_Q_MHz": {"r²SCAN": 336, "LAK": 337, "HSE06": 359}, "η": {"r²SCAN": 0.14, "LAK": 0.21, "HSE06": 0.17}}, {"nucleus": "⁷¹Ga of atom 30", "is": "a metal that gains s electrons but holds little of the trapped ones", "neighbours": "O at 1.84, 1.85, 1.86 and 1.89 Å; nearest metal Ga at 2.96 Å", "from_the_defect_Å": 2.4, "in_the_perfect_film": "O at 1.91, 1.92, 1.92, 1.96 and 1.99 Å; nearest metal In at 2.95 Å", "moved_from_there_Å": 0.45, "s_electrons_gained_in_r²SCAN": 0.05, "in_the_perfect_film_in_r²SCAN": {"C_Q_MHz": 10.2, "η": 0.54}, "C_Q_MHz": {"r²SCAN": 34.6, "LAK": 34.6, "HSE06": 35.5}, "η": {"r²SCAN": 0.32, "LAK": 0.33, "HSE06": 0.33}}], "other_atoms_within_4_Å": {"columns": "the atom (and its neighbours), its distance from the defect in Å, C_Q in MHz in the perfect film in r²SCAN, the same here in r²SCAN, LAK and HSE06, and η here in r²SCAN", "rows": ["Zn 63 (3 O, was 4 O) 1.67 -21.7 -12.5 -13.7 -13.9 0.42", "O 120 (In2Ga, was In2GaZn) 2.61 1.66 2.49 2.41 2.54 0.77", "Zn 45 (3 O) 2.88 56.0 49.4 49.9 49.6 0.12", "O 114 (InGaZn) 2.89 5.48 4.67 4.40 4.88 0.56", "O 83 (InZn3) 2.92 -2.20 -2.41 -2.36 -2.47 0.54", "O 117 (Ga2Zn) 3.11 -4.83 -4.97 -4.69 -5.24 0.75", "O 104 (In2Zn) 3.11 4.25 3.79 3.46 4.01 0.85", "In 9 (5 O) 3.24 -118 157 155 167 0.90", "O 118 (In2Zn) 3.24 5.67 5.64 5.22 5.92 0.84", "In 5 (6 O) 3.39 -226 -191 -190 -204 0.74", "O 102 (InGa2Zn, was Ga2Zn) 3.50 -2.60 -2.38 -2.25 -2.48 0.42", "O 77 (In3Zn) 3.52 -1.84 -2.02 -1.89 -2.12 0.48", "O 100 (In2GaZn) 3.53 -1.35 -0.72 -0.82 -0.73 0.38", "Ga 37 (4 O) 3.67 17.5 18.1 18.3 18.7 0.65", "O 78 (In2Ga2) 3.69 2.63 -2.52 -2.48 -2.54 0.93", "Zn 62 (4 O) 3.75 16.1 -17.2 -17.6 -18.1 0.62", "O 122 (In4) 3.81 -3.32 -3.01 -2.75 -3.22 0.69", "O 81 (In2Zn) 3.91 2.75 2.28 2.14 2.34 0.88", "Ga 33 (5 O) 3.91 -15.6 -17.6 -17.9 -18.3 0.30"]}, "run_times": ["r²SCAN ground state, with core levels and field gradients, in VASP, 2 runs (160 to 161 atoms): 555 to 653 s each on 16 vCPUs (AMD EPYC, Intel Xeon).", "LAK ground state, with core levels and field gradients, in VASP (160 atoms): 830 s on 16 vCPUs (AMD EPYC).", "HSE06 ground state, with core levels and field gradients, in VASP (160 atoms): 2,407 s on 16 vCPUs (Intel Xeon)."]}